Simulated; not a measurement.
{"formula": "Sr3Ag4Al4", "space_group": "I-43m", "property": "orbital make-up of the electronic states", "method": {"name": "r²SCAN, with Löwdin's projections of the states", "program": "our DFT code", "known_error": "In our tests on 61 crystals, our DFT code and VASP agreed within 0.05 eV on a centre and 1 point on a share nine times in ten, but another choice of orbitals often changes a share by 10 to 60% of itself, and typically moves a centre by 0.1 eV, or by 0.3 for an early metal's d and 0.7 for a metal's p."}, "notes": ["Our DFT code projects the states on free atoms' orbitals, made orthogonal by Löwdin's method, and our own script averages over energy, so counts and shares are approximate.", "A shell's centre is the mean energy of the middle 80% of its filled states, over all its element's atoms, and its marks are the means around their 10% and 90% points. Its count includes its share of the bonds, so a formally empty shell has one too.", "Energies are from the Fermi level, and states are counted down to −12 eV, or −17 for Al 3p. A shell may have gaps between its marks, so its centre is a mean and needn't be a level. Weight in a distant band can pull a mark far out, and the centre too.", "Densities of states are of both spins, and are converged to about 5%, except beside narrow peaks and in dips. Those at the Fermi level are averaged over about 0.1 eV, so beside a steep edge they take in its tail.", "The rest of the states lies in shells that aren't named, such as most elements' outer s, or in no orbital, as between the atoms. Most metals' empty p shells aren't projected on, so their neighbours' counts and shares take in part of that weight.", "The empty d shell of Sr is projected on for the shares, and not for the counts.", "The d shell of Sr is wide enough to take in part of the neighbours' states, so its weight at the Fermi level can be too high."], "structure": {"cell": {"a": 8.113}, "sites": [["Sr", "6b", 0, 0.5, 0.5], ["Ag", "8c", 0.1941, 0.1941, 0.1941], ["Al", "8c", 0.3752, 0.3752, 0.3752]], "relaxed_in": "r²SCAN", "starting_structure": "a calculated one from the Alexandria database"}, "values": {"filled_shells": {"Ag 4d": {"electrons_per_atom": 9.8, "centre_eV": -5.54, "lower_mark_eV": -6.2, "upper_mark_eV": -5.0}, "Al 3p": {"electrons_per_atom": 2.8, "centre_eV": -2.69, "lower_mark_eV": -6.5, "upper_mark_eV": -0.4}}, "states_at_the_fermi_level_per_eV_per_atom": 0.89, "mean_states_per_eV_per_atom_in_ranges_from_the_fermi_level": {"−1.5 to 0 eV": 0.38, "−0.3 to 0 eV": 0.56, "0 to 0.3 eV": 0.63, "0 to 1.5 eV": 0.42}, "shares_at_the_fermi_level_percent": {"Sr 4d": 46, "Al 3p": 33, "Ag 4d": 3, "the rest": 18}, "states_at_the_fermi_level_per_eV_per_atom_of_its_element": {"Sr 4d": 1.49, "Ag 4d": 0.085, "Al 3p": 0.81}}, "ground_state": {"method": "r²SCAN", "program": "our DFT code", "energy_above_hull_meV_per_atom": 23, "magnetic_order": "none"}, "notes_on_the_results": {"notes": ["Within 1.5 eV of the Fermi level the density of states, per eV and atom and averaged over about 0.1 eV, is highest (0.96) at +0.05 eV. It stays above half of that from −0.18 to +0.18 eV. Within 1.5 eV of the Fermi level it is lowest (0.090) at −0.45 eV."]}, "run_times": {"this_property": ["Our DFT code, r²SCAN single point with density of states, 2 runs (11 atoms, 6×6×6 k-mesh, 12×12×12 k-mesh for the density of states): 18 to 20 s each on 16 vCPUs (AMD EPYC).", "Of these, the runs added for the analysis of the shells (methods run: r²SCAN) used 5.3 vCPU-minutes.", "Of these, the runs added for the analysis of the Fermi level (methods run: r²SCAN) used 4.8 vCPU-minutes.", "A calculation may also rest on runs that weren't added for it."]}}